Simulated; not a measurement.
{"formula": "Rb3NaPu2Se6", "space_group": "C2/m", "property": "band gap", "method": {"name": "HSE06, without phonons or spin–orbit coupling", "program": "dft", "known_error": "We have no test on such magnets, and in our tests on four magnetic dioxides of actinides HSE06 missed the measured gap by 0.3 eV on average."}, "notes": ["Whether the gap is direct is judged in the zone of the magnetic cell, which is twice as large as the crystal's primitive cell and folds its bands.", "Spin–orbit coupling, which is left out, splits a partly filled f shell, and may change this gap markedly.", "The remaining notes are on the crystal's structure and ground state.", "A partly filled 5f shell has several states in r²SCAN, and a calculation can end in one that is up to 0.1 eV per atom above the lowest, with another gap and another ranking of the magnetic orders.", "r²SCAN puts the filled 5f levels of plutonium too high and the empty ones too low, so the real gap may be much wider than r²SCAN's.", "r²SCAN+rVV10 can choose the wrong magnetic order, or give one to a crystal that really has none."], "caution": "The crystal's structure or ground state is in some doubt; see the notes after the results.", "structure": {"cell": {"a": 7.403, "b": 12.819, "c": 8.189, "beta": 107.4}, "sites": [["Rb", "2a", 0, 0, 0], ["Rb", "4g", 0, 0.3441, 0], ["Na", "2d", 0, 0.5, 0.5], ["Pu", "4h", 0, 0.1678, 0.5], ["Se", "4i", 0.2091, 0, 0.6924], ["Se", "8j", 0.2448, 0.3213, 0.6994]], "relaxed_in": "r²SCAN+rVV10", "starting_structure": "a calculated one from the Alexandria database"}, "values": {"band_gap_eV": 1.49, "gap_type": "indirect", "least_direct_gap_eV": 1.53, "band_gap_with_spin_orbit_eV": null}, "ground_state": {"method": "r²SCAN+rVV10", "program": "dft", "energy_above_hull_meV_per_atom": 0, "band_gap_eV": 0.61, "band_gap_with_spin_orbit_eV": 0.43, "magnetic_order": "antiferromagnetic"}, "notes_on_the_results": {"notes": ["HSE06 with spin–orbit coupling isn't set up here for magnets. The change that the coupling makes in r²SCAN+rVV10 would leave a gap of 1.31 eV, but what it does to this partly filled shell there needn't hold in HSE06.", "The remaining notes are on the crystal's structure and ground state.", "The ground state's moments on plutonium are the spins alone, without the orbital moments that spin–orbit coupling brings. The real moments on plutonium, and their order, may be quite different, or they may vanish.", "In its magnetic order, a distortion strains the crystal by up to 1.0% and shifts atoms by up to 0.01 Å, which is averaged out in the structure that is given.", "The ground state's band edges weren't searched for again with spin–orbit coupling, so its gap with that may be too wide."]}, "run_times": {"this_property": ["HSE06 single point with band energies, 2 runs (24 atoms, 12 k-points, bands at 7 k-points, spin-polarised): 48 to 92 min each on 32 vCPUs (Intel Xeon).", "PBEsol+U single point, 2 runs (24 atoms, 4 k-points, spin-polarised): 60 s to 12 min each on 4 vCPUs (Intel Xeon).", "PBEsol+U search for the lowest filling of the orbitals (24 atoms, 4 k-points, spin-polarised, light settings): 7.4 min on 16 vCPUs (Intel Xeon).", "Together these used 78 vCPU-hours."]}}